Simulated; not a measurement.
{"material": "amorphous SiO₂/largely crystalline HfO₂ with an oxide layer of In, at 10.9×10¹⁴ cations/cm²", "family": "thinner and thicker dipole layers between amorphous silica and largely crystalline hafnia", "design": {"dopant": "In", "codopant": null, "share": 50, "cations": 12}, "added_cations_1e14_per_cm2": {"In": 10.88}, "method": "Learned potentials made this structure. NEP89 quenched the two films, and PET-MAD relaxed them, and then, with every mass set to 25 u, melted the middle of the stack at 5000 K, held it at 3200 K for 4.5 ps, cooled it to 1400 K in 9 ps and then to 100 K, and relaxed it. r²SCAN at 500 eV (PAW, Γ point, dipole correction) then relaxed it for up to 12 steps, towards 0.12 eV/Å. Atoms tagged 0 stayed where the potentials put them, and those tagged 2 moved as one body. The undoped stacks' and crystalline oxides' values were calculated beforehand in the DFT code, with the same PAW files. A threshold shift is the vacuum step of a blank, which is the same stack with a layer of HfO₂, less this stack's. The blank's layer has as many cations as this one. What HSE06 adds to the blank is taken from a blank with eight. No cell was tested for whether bonds still join the silica to the hafnia.", "check_against_measurements": "At this dose the method failed its check. With La, Al and Y, mean shifts from the blank were 0.37 V off, where predicting no shift gives 0.29, though the three came out in the measured order. From the stack with no layer, which wasn't the check's zero, they were 0.20 V off. The measured values were interpolated or scaled from other doses, and the other elements and quantities are unchecked at this one. No measured shift was compared for In.", "limits": "There is no silicon channel, gate metal or fixed charge, and the layer was put at the interface by hand. The potentials have no explicit long-range electrostatics. PET-MAD's energies favour large dipoles more than r²SCAN's do, so it probably exaggerates differences between layers. The slab's free faces can set its gap. The melt's height is fixed by an assumed volume for each oxide, which the added thickness mostly repeats.", "note": "This is one small glass. Its step scatters from glass to glass by 0.6 to 1.2 V, depending on the layer, so only the mean of many is a prediction. A state's shares are as the DFT code divides it among the atoms, and another division would give other shares.", "zero_of_the_shifts": "The blank only adds HfO₂ to HfO₂, which should shift nothing, yet its vacuum step lies 0.41 ± 0.05 V from that of the stack with no layer, for an unknown cause. So the zero of these shifts is unsure by about that much, and those from the blank were mostly more negative than the measured ones. This layer's mean shift is negative from the blank and positive from the stack with no layer, so the calculation doesn't show which way it moves a threshold.", "threshold_shift_of_all_cells_V": {"mean": -0.212, "standard_error": 0.07, "cells": 126, "mean_from_the_stack_with_no_layer": 0.197}, "r2SCAN": {"vacuum_step_hafnia_less_silica_eV": -1.963, "slab_gap_eV": 2.439, "highest_filled_state_shares": {"Si": 0.02, "O": 0.96, "Hf": 0.0, "In": 0.02}, "lowest_empty_state_shares": {"Si": 0.05, "O": 0.55, "Hf": 0.02, "In": 0.38}, "threshold_shift_V": 0.339, "largest_force_left_eV_per_angstrom": 0.1, "dopants": {"In": {"effective_coordination_number": 4.85, "oxygen_bond_angstrom": 2.138, "share_of_its_oxygens_on_Si": 0.64, "share_of_its_oxygens_on_Hf": 0.4}}, "Si_O_Si_bridges": 35, "oxygens_on_one_Si": 26, "O_O_bonds": 0}, "structure_from_the_learned_potentials": {"cell_angstrom": [10.5, 10.5, 30.0], "elements": "Si Si O O O O Si Si O Si Si Si O O Si O O O O O Si Si Si O Si Si O O Si Si O Si O O O O O Si Si O O O O O O O O O O O Si O Si O O O Si O O O Si O O O O O O O O Si Si O O O O O Hf Hf Hf O O O Hf O O O O O Hf O Hf O Hf O O O O Hf O O Hf O Hf Hf Hf O O Hf Hf O Hf O O O O O Hf O O O O O Hf Hf Hf O Hf O Hf O O O O O O Hf O O O O O Hf O Hf O In O In In In O In O O In O O O O O O In In In O In In O O O In O O O", "tags": "111011101000100000101010100111110001000011100110010010100101111001100101112111111212122221212121122212221112112222121112212121122211112222221121111111111111111111111111111111", "positions_angstrom": [[3.936, 5.945, 14.2], [8.353, 0.913, 9.224], [1.984, 5.736, 9.543], [2.651, 1.291, 7.166], [9.314, 9.011, 15.331], [5.908, 8.127, 12.076], [4.86, 7.099, 11.404], [8.625, 1.405, 6.056], [7.256, 10.304, 12.861], [2.862, 2.906, 7.096], [1.826, 6.92, 8.449], [10.411, 3.842, 6.006], [4.852, 9.434, 16.678], [6.499, 3.457, 7.33], [7.624, 4.631, 7.374], [4.256, 3.054, 6.175], [7.015, 5.874, 6.55], [8.949, 10.359, 5.634], [8.243, 7.834, 13.191], [7.37, 8.236, 5.508], [9.707, 8.362, 13.884], [3.783, 0.12, 7.203], [2.158, 4.112, 9.795], [3.461, 9.398, 6.172], [6.882, 8.792, 13.144], [7.291, 8.768, 8.714], [8.755, 1.414, 7.699], [8.915, 1.815, 14.346], [10.204, 2.799, 13.882], [7.316, 6.077, 10.1], [10.291, 6.785, 13.949], [1.973, 1.091, 16.624], [2.096, 7.242, 5.303], [6.136, 8.044, 7.824], [7.091, 1.838, 5.57], [0.636, 0.948, 15.783], [9.135, 4.276, 6.919], [0.604, 6.722, 5.79], [6.324, 7.329, 6.36], [3.176, 3.6, 8.555], [6.217, 8.572, 14.617], [2.352, 10.264, 10.911], [7.967, 2.218, 10.105], [7.843, 4.937, 8.937], [9.776, 2.42, 5.424], [7.656, 7.653, 9.862], [1.649, 8.354, 9.208], [1.421, 3.504, 6.589], [3.222, 7.095, 7.626], [9.516, 3.743, 12.692], [3.409, 7.758, 6.148], [8.639, 8.682, 7.755], [6.294, 4.846, 15.976], [4.869, 7.239, 5.639], [3.849, 8.029, 10.564], [10.0, 7.893, 5.525], [8.78, 8.806, 6.106], [7.574, 4.541, 14.938], [7.026, 10.352, 8.962], [5.728, 6.06, 10.461], [6.348, 9.31, 16.034], [7.358, 8.721, 17.11], [0.648, 3.479, 9.758], [5.224, 0.85, 6.979], [3.758, 9.966, 8.664], [0.994, 2.074, 13.124], [2.886, 3.799, 11.189], [0.204, 5.249, 5.17], [0.657, 6.54, 7.408], [2.918, 9.196, 9.847], [5.748, 2.313, 6.458], [9.57, 0.161, 9.996], [3.686, 2.516, 21.072], [6.28, 2.407, 21.087], [7.908, 2.514, 24.825], [8.981, 2.302, 20.502], [7.373, 5.963, 19.407], [4.776, 4.264, 20.693], [4.768, 7.776, 20.65], [0.001, 3.906, 15.096], [3.679, 9.581, 20.72], [2.658, 6.018, 24.819], [10.035, 7.699, 20.697], [10.349, 2.516, 24.768], [3.386, 1.565, 15.848], [7.91, 6.012, 24.82], [2.651, 9.517, 24.822], [10.303, 7.769, 22.811], [9.054, 7.765, 24.398], [0.943, 9.426, 21.172], [6.467, 9.513, 23.298], [8.77, 4.387, 19.021], [9.055, 0.762, 24.4], [3.69, 6.04, 20.739], [7.58, 4.26, 23.008], [6.516, 0.765, 18.895], [8.908, 9.58, 20.664], [3.801, 0.765, 24.398], [5.053, 0.764, 22.813], [7.582, 0.761, 23.012], [2.252, 2.579, 19.588], [5.054, 7.763, 22.811], [3.801, 7.766, 24.395], [3.804, 4.266, 24.399], [10.179, 0.688, 20.771], [6.219, 9.583, 21.035], [6.24, 4.194, 19.304], [1.218, 6.018, 23.292], [7.485, 9.344, 19.178], [8.713, 7.577, 19.003], [6.468, 6.012, 23.297], [7.581, 7.765, 23.01], [5.053, 4.264, 22.815], [10.305, 0.765, 22.812], [1.132, 0.798, 19.421], [10.35, 6.017, 24.765], [9.818, 8.163, 17.243], [6.174, 7.713, 19.238], [0.897, 2.555, 21.223], [2.331, 7.769, 23.004], [2.332, 0.768, 23.006], [3.346, 7.848, 18.804], [6.466, 2.511, 23.298], [7.512, 2.642, 19.222], [1.215, 9.518, 23.292], [0.99, 4.244, 19.291], [4.987, 0.819, 20.661], [10.345, 9.518, 24.767], [1.218, 2.517, 23.294], [2.656, 2.517, 24.824], [3.587, 4.08, 18.974], [0.711, 8.006, 19.016], [0.877, 6.097, 21.092], [6.173, 5.998, 21.143], [5.092, 9.513, 24.765], [9.054, 4.262, 24.395], [5.098, 2.513, 24.772], [5.1, 6.017, 24.771], [7.903, 9.514, 24.83], [2.332, 4.267, 23.008], [5.44, 3.495, 16.451], [10.093, 4.323, 20.675], [10.304, 4.263, 22.809], [2.143, 9.505, 19.4], [8.242, 5.47, 11.303], [9.3, 3.683, 10.533], [8.839, 6.001, 20.93], [1.088, 6.066, 15.474], [9.135, 0.716, 16.246], [3.128, 8.198, 16.647], [5.265, 5.803, 15.143], [3.111, 2.896, 12.974], [3.04, 4.55, 14.428], [4.244, 6.202, 12.626], [5.015, 1.094, 17.134], [3.914, 1.186, 18.941], [3.038, 7.152, 14.79], [9.241, 10.082, 18.051], [2.334, 10.178, 17.413], [2.449, 5.663, 17.037], [0.026, 9.312, 12.941], [0.448, 0.115, 11.475], [3.351, 3.818, 16.688], [9.038, 4.3, 16.762], [8.354, 2.408, 17.331], [6.775, 1.539, 13.81], [2.233, 5.961, 19.17], [7.06, 5.527, 17.231], [9.837, 6.168, 16.75], [6.709, 0.462, 15.803], [8.645, 5.545, 13.386], [1.873, 2.478, 17.524], [1.089, 8.054, 16.349], [5.074, 2.488, 13.411]]}, "structure_after_r2SCAN": {"cell_angstrom": [10.5, 10.5, 30.0], "elements": "Si Si O O O O Si Si O Si Si Si O O Si O O O O O Si Si Si O Si Si O O Si Si O Si O O O O O Si Si O O O O O O O O O O O Si O Si O O O Si O O O Si O O O O O O O O Si Si O O O O O Hf Hf Hf O O O Hf O O O O O Hf O Hf O Hf O O O O Hf O O Hf O Hf Hf Hf O O Hf Hf O Hf O O O O O Hf O O O O O Hf Hf Hf O Hf O Hf O O O O O O Hf O O O O O Hf O Hf O In O In In In O In O O In O O O O O O In In In O In In O O O In O O O", "tags": "111011101000100000101010100111110001000011100110010010100101111001100101112111111212122221212121122212221112112222121112212121122211112222221121111111111111111111111111111111", "positions_angstrom": [[3.881, 5.878, 13.792], [8.328, 0.911, 9.209], [1.982, 5.744, 9.55], [2.651, 1.291, 7.166], [9.224, 9.035, 14.874], [5.867, 7.985, 11.74], [4.764, 7.019, 11.085], [8.625, 1.405, 6.056], [7.226, 10.231, 12.321], [2.862, 2.906, 7.096], [1.826, 6.92, 8.449], [10.411, 3.842, 6.006], [4.767, 9.539, 16.116], [6.499, 3.457, 7.33], [7.624, 4.631, 7.374], [4.256, 3.054, 6.175], [7.015, 5.874, 6.55], [8.949, 10.359, 5.634], [8.242, 7.828, 12.783], [7.37, 8.236, 5.508], [9.69, 8.362, 13.452], [3.783, 0.12, 7.203], [2.103, 4.102, 9.739], [3.461, 9.398, 6.172], [6.868, 8.74, 12.705], [7.291, 8.768, 8.714], [8.755, 1.414, 7.699], [8.872, 1.803, 13.841], [10.202, 2.771, 13.526], [7.214, 6.083, 10.011], [10.276, 6.788, 13.519], [1.884, 1.135, 15.968], [2.096, 7.242, 5.303], [6.136, 8.044, 7.824], [7.091, 1.838, 5.57], [0.454, 1.05, 15.293], [9.135, 4.276, 6.919], [0.604, 6.722, 5.79], [6.324, 7.329, 6.36], [3.176, 3.6, 8.555], [6.195, 8.561, 14.172], [2.366, 10.338, 10.839], [7.887, 2.186, 10.129], [7.843, 4.937, 8.937], [9.776, 2.42, 5.424], [7.678, 7.63, 9.83], [1.581, 8.386, 9.131], [1.421, 3.504, 6.589], [3.222, 7.095, 7.626], [9.626, 3.819, 12.383], [3.409, 7.758, 6.148], [8.639, 8.682, 7.755], [6.244, 4.793, 15.536], [4.869, 7.239, 5.639], [3.701, 8.01, 10.456], [10.0, 7.893, 5.525], [8.78, 8.806, 6.106], [7.526, 4.437, 14.551], [7.026, 10.352, 8.962], [5.597, 6.059, 10.05], [6.279, 9.388, 15.528], [7.28, 8.828, 16.624], [0.59, 3.503, 9.549], [5.224, 0.85, 6.979], [3.758, 9.966, 8.664], [0.951, 1.985, 12.773], [2.727, 3.713, 11.157], [0.204, 5.249, 5.17], [0.657, 6.54, 7.408], [2.839, 9.229, 9.785], [5.748, 2.313, 6.458], [9.584, 0.215, 9.933], [3.594, 2.546, 20.47], [6.19, 2.449, 20.518], [7.812, 2.55, 24.224], [8.895, 2.325, 19.933], [7.278, 6.005, 18.85], [4.681, 4.328, 20.126], [4.671, 7.849, 20.055], [0.001, 3.864, 14.753], [3.588, 9.69, 20.082], [2.562, 6.055, 24.218], [9.924, 7.725, 20.133], [10.254, 2.553, 24.167], [3.204, 1.504, 15.004], [7.814, 6.049, 24.219], [2.555, 9.554, 24.222], [10.208, 7.806, 22.21], [8.958, 7.802, 23.797], [0.868, 9.472, 20.562], [6.372, 9.55, 22.697], [8.671, 4.406, 18.473], [8.959, 0.799, 23.799], [3.599, 6.116, 20.187], [7.485, 4.296, 22.408], [6.481, 0.783, 18.383], [8.822, 9.592, 20.152], [3.706, 0.801, 23.797], [4.958, 0.8, 22.212], [7.487, 0.798, 22.411], [2.181, 2.616, 18.989], [4.958, 7.799, 22.21], [3.706, 7.803, 23.794], [3.708, 4.302, 23.799], [10.095, 0.708, 20.156], [6.114, 9.606, 20.461], [6.14, 4.228, 18.757], [1.122, 6.055, 22.691], [7.396, 9.39, 18.658], [8.622, 7.609, 18.461], [6.372, 6.049, 22.696], [7.486, 7.801, 22.409], [4.958, 4.3, 22.214], [10.209, 0.801, 22.211], [1.073, 0.852, 18.816], [10.255, 6.054, 24.164], [9.749, 8.183, 16.729], [6.084, 7.747, 18.669], [0.816, 2.585, 20.617], [2.236, 7.805, 22.403], [2.237, 0.804, 22.406], [3.281, 7.927, 18.243], [6.371, 2.547, 22.697], [7.393, 2.658, 18.688], [1.119, 9.554, 22.692], [0.876, 4.25, 18.665], [4.91, 0.872, 20.034], [10.25, 9.554, 24.167], [1.123, 2.553, 22.694], [2.561, 2.554, 24.223], [3.472, 4.186, 18.439], [0.64, 8.0, 18.465], [0.793, 6.113, 20.498], [6.074, 6.043, 20.561], [4.997, 9.55, 24.165], [8.959, 4.298, 23.795], [5.003, 2.55, 24.171], [5.004, 6.054, 24.17], [7.807, 9.55, 24.23], [2.237, 4.303, 22.408], [5.348, 3.461, 16.024], [10.005, 4.322, 20.086], [10.209, 4.299, 22.209], [2.042, 9.543, 18.795], [7.947, 5.383, 11.256], [9.234, 3.706, 10.303], [8.761, 6.016, 20.368], [1.052, 6.091, 15.003], [8.971, 0.697, 15.763], [3.065, 8.278, 16.081], [5.206, 5.752, 14.736], [3.138, 2.674, 12.832], [2.975, 4.515, 14.112], [4.208, 6.025, 12.235], [4.898, 1.224, 16.389], [3.94, 1.35, 18.273], [3.008, 7.139, 14.299], [9.219, 10.114, 17.596], [2.271, 10.262, 16.808], [2.374, 5.807, 16.579], [0.091, 9.289, 12.59], [0.488, 0.328, 11.365], [3.296, 3.992, 16.257], [9.031, 4.283, 16.316], [8.26, 2.41, 16.824], [6.867, 1.551, 13.115], [2.1, 6.048, 18.666], [6.967, 5.56, 16.751], [9.745, 6.192, 16.228], [6.66, 0.508, 15.235], [8.634, 5.537, 13.15], [1.937, 2.513, 16.89], [1.02, 8.114, 15.817], [5.154, 2.514, 13.035]]}, "run_times": ["melt and quench of 2 cells with the learned potential PET-MAD, 64 runs (174 atoms): 3,226 to 5,689 s each on 4 vCPUs (AMD EPYC, Intel Xeon).", "r²SCAN relaxation, 127 runs (174 atoms): 132 to 1,174 s each on 16 vCPUs (AMD EPYC, Intel Xeon).", "HSE06 single point, 4 runs (174 atoms): 539 to 1,012 s each on 16 vCPUs (AMD EPYC, Intel Xeon)."]}